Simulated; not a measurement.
{"fragment": "CH3CHCH", "formula": "C3H5", "face": "C54-TiSi₂(131)", "about": "Part of a network of reactions for the thermal atomic layer deposition of TiSi2 on itself. The slab was cut from the crystal at rev-vdW-DF2's lattice (a = 4.805, b = 8.267, c = 8.541 Å), and is 7.5 Å thick, with its lowest 50% of atoms held and Si and Ti outermost. In rev-vdW-DF2 its surface energy is 10% above that of the lowest face that was tried, (111), at chemical potentials midway between those of the film's equilibria with its two neighbouring solids. In rev-vdW-DF2's tests of this slab with Cl, CO and an adatom, a finer k-mesh than the energies' moved an energy of adsorption by up to 0.01 eV (0.8%), a wider cell (where the site was the same) by 0.008 eV (0.5%), and more held layers by 0.01 eV (0.7%), where the percentages are of those energies' mean size. By rev-vdW-DF2's static energies this ending would take up more Si even at the film's Si-poor limit, so a lone fragment here binds to a face that would probably be partly covered. The film is taken to be this form of the crystal, though it may grow in another, or be amorphous.", "method": "Plane-wave PAW DFT. rev-vdW-DF2 made the structures and vibrations, from starts that learned potentials proposed, and r²SCAN+rVV10, optB88-vdW and RPBE are single points on those structures. optB88-vdW is close kin to rev-vdW-DF2, so their agreement shows little, and RPBE has no dispersion, so it binds large fragments too weakly. A star marks what is adsorbed. Each fragment is alone in its cell on a clean face, where a film that grows is crowded and rough. Energies are electronic, with no zero-point energy unless they say so. The slab is Ti24Si48, with its lowest 36 atoms held, in a cell of 1.11 nm² by 25 Å, with a dipole correction. Its k-mesh is 2×2 shifted for structures and 3×3 shifted for energies, which are extrapolated from a Gaussian smearing of 0.2 eV. Each energy had a search for lower electronic states. rev-vdW-DF2's also tested for a magnet, and the other methods have spin only where it found one. Free molecules and solids were relaxed in rev-vdW-DF2 too, in cells and meshes of their own, and each method has one cutoff for them and the slab. Atoms count as bonded within 1.22 times the sum of their covalent radii plus 0.1 Å, and hollows of different stacking aren't told apart. Wavenumbers are with the slab held still, so by the reduced mass the stretch of a bond to one of its atoms is too low, by up to about half where that atom is much the lighter.", "search": "The learned potential PET-MAD relaxed 112 starts, which were made by docking it at random sites. It then tried 64 changes to the lowest. Another learned potential relaxed 144 more starts. DFT relaxed 5 of the proposed structures.", "known_errors": ["Against 9 binding energies of H, O and small molecules on Ru, Rh and Ir, derived from measurements, the mean absolute error was 0.33 eV (29% of the mean size) in rev-vdW-DF2, 0.49 (43%) in r²SCAN+rVV10, 0.33 (29%) in optB88-vdW and 0.29 (25%) in RPBE. In rev-vdW-DF2, all of them were too strong. RPBE's error is mostly that of NH₃ and two alkanes, which it binds too weakly or not at all. In rev-vdW-DF2, 7 differences between them of over 0.2 eV (0.61 on average) were 25% off, and 100% had the right sign. So rev-vdW-DF2 missed our pass mark (0.2 eV and 25%, with differences under 50% off and 85% right in sign). Trends between faces are barely tested. No measured case had a halogen, a precursor or a large ligand, or was on Mo or a compound.", "A random 75 early fragments were searched again, about three times as hard and from another seed. In rev-vdW-DF2 that found a state over 0.1 eV lower (3% of a mean formation energy) in 6 of them, by at most 0.8 eV. The larger ones among them had had about 50 to 65 starts on PET-MAD, where later ones have 112."], "formation_energy_eV": {"reaction": "3 CH4(g) → CH3CHCH* + 3.5 H2(g)", "rev-vdW-DF2": 1.68, "r²SCAN+rVV10": 1.95, "optB88-vdW": 1.71, "RPBE": 2.91, "range": "1.23 eV, 60% of their mean size (0.27 eV without RPBE)", "signs": "agree"}, "in_rev-vdW-DF2": {"bonded": "C to 1 Si and 2 Ti; H to 1 Ti (×2); C to 1 Ti (×2)", "bonds_to_the_slab_Å": {"C1–Si(s)": [1.87], "C1–Ti(s)": [2.27, 2.36], "H2–Ti(s)": [2.0], "C3–Ti(s)": [2.23], "C5–Ti(s)": [2.51], "H7–Ti(s)": [2.04]}, "own_bonds_Å": {"C1–H2": 1.13, "C1–C3": 1.42, "C3–H4": 1.09, "C3–C5": 1.48, "C5–H6": 1.1, "C5–H7": 1.16, "C5–H8": 1.1}, "bader_charge_e": -1.21, "bader_charges_e": {"C1": -1.03, "H2": -0.01, "C3": -0.18, "H4": 0.04, "C5": -0.05, "H6": 0.03, "H7": -0.04, "H8": 0.04}, "work_function_eV": {"clean": 4.38, "with_it": 4.04}, "d_band_centre_of_the_bonded_atoms_when_clean_eV": 1.09, "largest_move_of_a_slab_atom_Å": 0.11, "wavenumbers_cm-1": "130 165 259 285 328 404 456 570 661 781 946 1009 1047 1220 1301 1331 1378 1397 1498 2291 2585 2931 3025 3043", "poses_and_their_eV_above_it_on_the_structures_mesh": [["C to 1 Si and 2 Ti; H to 1 Ti (×2); C to 1 Ti (×2)", 0.0], ["C to 1 Si and 2 Ti; H to 1 Ti (×2); C to 1 Ti (×2)", 0.04], ["C to 1 Si and 2 Ti; H to 1 Ti; C to 1 Ti", 0.06], ["C to 1 Si and 2 Ti; H to 1 Ti; C to 1 Ti", 0.12], ["C to 2 Si and 1 Ti; H to 1 Ti; C to 1 Si", 0.31]], "structure_Å": "C1 0.00 0.00 1.16; H2 -0.20 -1.10 1.35; C3 -0.80 0.78 2.03; H4 -1.60 0.26 2.58; C5 -0.57 2.21 2.35; H6 0.49 2.47 2.50; H7 -0.88 2.95 1.52; H8 -1.17 2.54 3.21; Ti(s) -0.33 -1.34 -0.64; Ti(s) -1.30 1.62 0.03; Si(s) 1.36 0.55 0.01"}, "run_times": ["a search for a fragment's poses with the learned potential PET-MAD (80 atoms): 458 s on 16 vCPUs (AMD EPYC).", "relaxations with a learned potential, and not DFT (80 atoms): 23 s on one shared H100.", "rev-vdW-DF2 relaxation of a slab, 6 runs (72 to 80 atoms): 31 to 226 s each on 16 vCPUs (AMD EPYC, Intel Xeon).", "rev-vdW-DF2 single point on a slab, with a search for lower electronic states, 3 runs (72 to 80 atoms): 14 to 344 s each on 16 vCPUs (AMD EPYC).", "r²SCAN+rVV10 single point on a slab, with a search for lower electronic states, 2 runs (72 to 80 atoms): 104 to 273 s each on 16 vCPUs (AMD EPYC, Intel Xeon).", "optB88-vdW single point on a slab, with a search for lower electronic states, 2 runs (72 to 80 atoms): 31 to 32 s each on 16 vCPUs (AMD EPYC).", "RPBE single point on a slab, with a search for lower electronic states, 2 runs (72 to 80 atoms): 40 s each on 16 vCPUs (AMD EPYC, Intel Xeon).", "rev-vdW-DF2 force constants of an adsorbate by finite differences in the DFT code, 2 runs (80 atoms): 223 to 734 s each on 16 vCPUs (AMD EPYC, Intel Xeon)."]}